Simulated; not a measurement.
{"formula": "Ba3Ni2Sn7", "space_group": "Cmmm", "property": "electric field gradients and quadrupole couplings", "method": {"name": "r²SCAN", "program": "our DFT code", "known_error": "In our tests on 74 crystals, 83 quadrupole couplings of various elements lay typically 10% from the measured ones, and within 25% four times in five, though small ones can be far off."}, "notes": ["The gradients are for atoms at rest. Vzz is the tensor's principal value of largest size. A coupling is the size of eQVzz/h, for the isotope's tabulated quadrupole moment Q (Stone, IAEA, INDC(NDS)-0833, 2021). A site's number counts its element's sites in the structure's order.", "Spin–orbit coupling is left out, which can move the gradients at and beside Sn. In our tests it moved some heavy elements' by next to nothing, and Bi's in Bi₂Se₃ by over half.", "The gradient at Ni is less sure than the known error says. In our repeats of gradients over 0.3 × 10²¹ V/m² that passed our other checks, our DFT code's and VASP's sizes differed by over a quarter at 17 of 48 sites of Ni and 12 of 44 of Ir, against 4% of all others."], "caution": "Some of these results are doubtful; see the notes after them.", "values": {"sites": {"Ba1": {"Vzz_1e21_V_per_m2": 1.57, "asymmetry": 0.54, "Vzz_axis": "along c", "isotope": "137Ba", "quadrupole_coupling_size_MHz": 8.95, "highest_NQR_line_MHz": 4.69}, "Ba2": {"Vzz_1e21_V_per_m2": -2.3, "asymmetry": 0.63, "Vzz_axis": "along a", "isotope": "137Ba", "quadrupole_coupling_size_MHz": 13.1, "highest_NQR_line_MHz": 6.98}, "Ni": {"Vzz_1e21_V_per_m2": -2.37, "asymmetry": 0.45, "isotope": "61Ni", "quadrupole_coupling_size_MHz": 9.27, "highest_NQR_line_MHz": 4.79}, "Sn1": {"Vzz_1e21_V_per_m2": 12.4, "asymmetry": 0.26}, "Sn2": {"Vzz_1e21_V_per_m2": 13.3, "asymmetry": 0.64}, "Sn3": {"Vzz_1e21_V_per_m2": 22.5, "asymmetry": 0.19}, "Sn4": {"Vzz_1e21_V_per_m2": 18.2, "asymmetry": 0.24}}}, "structure": {"cell": {"a": 4.729, "b": 28.673, "c": 4.883}, "sites": [["Ba", "2a", 0, 0, 0], ["Ba", "4j", 0, 0.3164, 0.5], ["Ni", "4i", 0, 0.1278, 0], ["Sn", "2c", 0.5, 0, 0.5], ["Sn", "4i", 0, 0.2185, 0], ["Sn", "4i", 0, 0.4092, 0], ["Sn", "4j", 0, 0.0889, 0.5]], "relaxed_in": "r²SCAN", "starting_structure": "a calculated one from the Alexandria database"}, "ground_state": {"method": "r²SCAN", "program": "our DFT code", "energy_above_hull_meV_per_atom": 108, "magnetic_order": "none"}, "notes_on_the_results": {"notes": ["At Ni, Sn1, Sn2, Sn3 and Sn4, a coarser mesh of k-points may change the gradient by up to a quarter, or by 0.04 × 10²¹ V/m² where it is small."]}, "run_times": {"this_property": ["Our DFT code, r²SCAN single point with electric field gradients, 2 runs (12 atoms): 28 s (384 k-points) and 56 s (630 k-points) on 16 vCPUs (Intel Xeon)."]}}